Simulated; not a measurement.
{"formula": "Er2NCl3", "space_group": "C2/m", "property": "refractive index and optical absorption", "method": {"name": "r²SCAN+rVV10 by independent particles, moved to HSE06's gap, without excitons, local fields, phonons or spin–orbit coupling", "program": "our DFT code", "known_error": "We have no test with 4f electrons held in the core, and in our tests on 54 other crystals with direct gaps over 1.2 eV, it missed the refractive index measured below the gap by 3% on average."}, "notes": ["The 4f electrons of Er are held in the core, so every transition from or to them is missing, and the real crystal can absorb light below these onsets.", "The onsets share the error of HSE06's gap. In our tests on six semiconductors with 4f electrons in the core, HSE06's gap was narrower than the measured one, mostly an edge of absorption, by 0.35 eV on average and by up to 0.6.", "Coordinates of k are in the reciprocal axes of the conventional cell.", "The remaining notes are on the crystal's structure and ground state.", "Er is calculated as trivalent, with its 4f electrons held in the core, so their moment and levels are left out. Its PAW file is pslibrary's, regenerated with an added f projector that was set by agreement with VASP.", "The gap in r²SCAN+rVV10 is usually too narrow, but the 4f levels that are left out, above all Pr's and Tb's, can really lie inside a wide gap, and make the real one narrower still."], "caution": "The crystal's structure or ground state is in some doubt; see the notes after the results.", "values": {"refractive_index_at_long_wavelengths": 1.99, "electronic_permittivity": 3.97, "refractive_index_at_589_nm": 2.04, "refractive_index_at_589_nm_by_polarisation": {"at 26° from a": 2.01, "along b": 2.05, "at 55° from c": 2.07}, "birefringence_at_long_wavelengths": 0.054, "birefringence_at_589_nm": 0.061, "abbe_number": 29, "onset_of_direct_absorption_at_1_per_μm_eV": 3.86, "onset_above_band_gap_eV": 0.8, "onset_of_direct_absorption_at_10_per_μm_eV": 4.64, "direct_absorption_at_589_nm_per_μm": 0, "efficiency_of_an_ideal_solar_cell_0.5_μm_thick_by_direct_absorption_percent": 0.1}, "structure": {"cell": {"a": 15.332, "b": 3.754, "c": 10.263, "beta": 119.53}, "sites": [["Er", "4i", 0.0882, 0, 0.4517], ["Er", "4i", 0.3633, 0, 0.2063], ["N", "4i", 0.0763, 0, 0.6574], ["Cl", "4i", 0.1618, 0, 0.0161], ["Cl", "4i", 0.2725, 0, 0.3856], ["Cl", "4i", 0.4482, 0, 0.7583]], "relaxed_in": "r²SCAN+rVV10", "starting_structure": "a calculated one, made by putting other elements into a structure from the Materials Project or the Crystallography Open Database and relaxing it with the learned potential PET-OMat"}, "ground_state": {"method": "r²SCAN+rVV10", "program": "our DFT code", "energy_above_hull_meV_per_atom": 0, "magnetic_order_without_4f_moments": "none"}, "notes_on_the_results": {"notes": ["Every transition is moved up by 0.80 eV, which makes the least direct gap 3.77 eV, as in HSE06. The band gap in HSE06 is 3.06 eV, and without phonons nothing is absorbed between the two.", "The transition across r²SCAN+rVV10's least direct gap, at the zone-boundary point k = (1, 0, 0), is forbidden or nearly so: its Kane energy 2|p|²/m is under 0.01 eV. The first transition at that point whose mean Kane energy is 1 eV or more lies 0.68 eV higher.", "Some polarisation reaches 1 per μm at 3.79 eV, and at 4.10 eV all of them do, a spread of 0.31 eV. The first polarisation lies at 8° from a and the last at 44° from c, 67° apart.", "Up to 11 eV, the mean ε₂, smoothed by 0.1 eV, has peaks of 1.2 at 4.8 eV, 4.2 at 6.9 eV and 6.0 at 10.1 eV.", "Sunlight (AM1.5G) offers 1.6 mA/cm² above the band gap of 3.06 eV, of which a film 500 nm thick on a mirror, with no reflection at its front, absorbs 0.1 by direct transitions. With only the radiative loss of a perfect absorber with that gap, a film's efficiency would be 0.1%. With so indirect a gap a real film also absorbs with a phonon's help, as silicon does, and could be far more efficient.", "The remaining notes are on the crystal's structure and ground state.", "The crystal's strongest bonds, judged by their lengths, formed layers before its relaxation, and now form a three-dimensional network."]}, "run_times": {"this_property": ["Our DFT code, HSE06 single point with band energies (12 atoms, 48 k-points, bands at 4 k-points): 25 min on 16 vCPUs (Intel Xeon).", "Our DFT code, r²SCAN+rVV10 single point with independent-particle optics (12 atoms, 81 k-points, 117 bands, k·p interpolation between the k-points): 2.3 min on 4 vCPUs (Intel Xeon).", "Our DFT code, r²SCAN+rVV10 single point with independent-particle optics (12 atoms, 81 k-points, 1 k-point for the optics, 43 empty bands): 67 s on 4 vCPUs (Intel Xeon).", "Together these used 6.8 vCPU-hours."]}}